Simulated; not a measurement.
{"formula": "Ba2(ClO2)4·7H2O", "space_group": "C2/c", "property": "relaxed structure and formation energy", "method": {"name": "r²SCAN+rVV10", "program": "dft", "known_error": "On layered crystals in our tests, it missed measured formation enthalpies by 0.08 eV per atom and volumes by 1.9% on average. Its competing phases and elements may have used any of our builds. Put on one zero, their energies agreed within 0.13 meV per atom in nine of ten, but about one magnetic run in fifty ended in another state."}, "notes": ["The hull is built from a list of measured and predicted phases of these elements, in the same method. Most of those were relaxed by a learned potential and then loosely by DFT, which in a few left the potential's cell as it was.", "The formation energy leaves out zero-point energy, which matters with so much hydrogen.", "A label such as H1 counts that element's sites, in the structure's order.", "The formation energy is relative to bcc Ba, H₂ molecules, Cl₂ molecules and O₂ molecules.", "Our list of phases has no other structure of this formula, so none was compared.", "The gap in r²SCAN+rVV10 is typically 20 to 30% too narrow, by our tests."], "structure": {"cell": {"a": 18.046, "b": 13.488, "c": 6.623, "beta": 108.7}, "sites": [["Ba", "8f", 0.2424, 0.1262, 0.242], ["H", "8f", 0.0199, 0.3481, 0.6618], ["H", "8f", 0.0286, 0.0721, 0.8713], ["H", "8f", 0.0351, 0.3006, 0.3582], ["H", "8f", 0.0529, 0.1728, 0.1561], ["H", "8f", 0.0591, 0.0591, 0.1841], ["H", "8f", 0.1107, 0.2939, 0.9429], ["H", "8f", 0.1707, 0.3532, 0.1277], ["Cl", "8f", 0.0935, 0.4689, 0.3529], ["Cl", "8f", 0.1373, 0.1294, 0.6499], ["O", "4e", 0, 0.2565, 0.25], ["O", "4e", 0, 0.6954, 0.25], ["O", "4e", 0, 0.9704, 0.25], ["O", "8f", 0.079, 0.1146, 0.1192], ["O", "8f", 0.0856, 0.3914, 0.5241], ["O", "8f", 0.1663, 0.301, 0.0205], ["O", "8f", 0.1757, 0.4516, 0.3244], ["O", "8f", 0.1892, 0.0587, 0.8285], ["O", "8f", 0.1903, 0.1987, 0.5638]], "relaxed_in": "r²SCAN+rVV10", "before_relaxation": {"source": "a measured one from the Crystallography Open Database", "space_group": "C2/c", "cell": {"a": 18.48, "b": 13.571, "c": 6.69, "beta": 108.36}, "sites": [["Ba", "8f", 0.2445, 0.1249, 0.2455], ["H", "8f", 0.0198, 0.3359, 0.679], ["H", "8f", 0.0259, 0.0624, 0.851], ["H", "8f", 0.0267, 0.291, 0.341], ["H", "8f", 0.0608, 0.1641, 0.148], ["H", "8f", 0.0678, 0.0721, 0.183], ["H", "8f", 0.1233, 0.2946, 0.961], ["H", "8f", 0.1713, 0.3467, 0.108], ["Cl", "8f", 0.0943, 0.4672, 0.3562], ["Cl", "8f", 0.1415, 0.1296, 0.6545], ["O", "4e", 0, 0.254, 0.25], ["O", "4e", 0, 0.6972, 0.25], ["O", "4e", 0, 0.9699, 0.25], ["O", "8f", 0.0833, 0.1154, 0.1217], ["O", "8f", 0.0866, 0.3895, 0.524], ["O", "8f", 0.1696, 0.3012, 0.0233], ["O", "8f", 0.1757, 0.453, 0.3315], ["O", "8f", 0.1912, 0.0594, 0.8321], ["O", "8f", 0.1937, 0.1971, 0.5663]]}}, "values": {"formation_energy_eV_per_atom": -1.05, "energy_above_hull_meV_per_atom": 135, "cohesive_energy_eV_per_atom": 3.48, "band_gap_eV": 3.08, "gap_is_direct": true, "least_direct_gap_eV": 3.08, "density_g_per_cm3": 2.92, "volume_Å3_per_atom": 10.91, "magnetic_order": "none", "dimensions_of_bonding": 2, "is_polar": false, "nearest_neighbours_Å": {"H–O": 0.97, "Cl–O": 1.57, "Ba–O": 2.75}, "neighbours": {"Ba": "10 O at 2.75 to 3.00 Å", "H1 and H7": "1 O at 0.97 to 0.98 Å, facing 1 O at 1.81 to 1.84 Å (O–H···O 157 to 178°)", "H2, H3, H4 and H5": "1 O at 0.98 to 0.99 Å, facing 1 O at 1.70 to 1.75 Å (O–H···O 164 to 171°)", "H6": "1 O at 0.97 Å, facing 1 O at 2.00 Å (O–H···O 168°)", "Cl1 and Cl2": "2 O at 1.57 to 1.58 Å (107 to 110° apart)", "O1, O2 and O3": "2 H at 0.97 to 0.99 Å (106 to 109° apart)", "O4": "2 H at 0.98 and 0.99 Å (103° apart) and 1 Ba at 2.80 Å", "O5": "1 Cl at 1.58 Å and 1 Ba at 3.00 Å", "O6": "2 H at 0.97 and 0.98 Å (106° apart) and 2 Ba at 2.88 and 2.92 Å (Ba–O–Ba 108°)", "O7, O8 and O9": "1 Cl at 1.57 Å and 2 Ba at 2.75 to 2.97 Å"}, "lowest_mixture_of_other_formulas": [{"formula": "BaCl2·2H2O", "space_group": "P2_1/c", "share_of_atoms": 0.514, "formation_energy_eV_per_atom": -1.739, "structure_is_from": "the Materials Project"}, {"formula": "H2O", "space_group": "R-3", "share_of_atoms": 0.257, "formation_energy_eV_per_atom": -1.067, "structure_is_from": "the Materials Project"}, {"formula": "O2", "space_group": "C2/m", "share_of_atoms": 0.229, "formation_energy_eV_per_atom": -0.068, "structure_is_from": "the Materials Project"}], "energy_above_that_mixture_meV_per_atom": 135}, "measured": ["Measured at 150 K: a = 18.480 Å, b = 13.571 Å, c = 6.690 Å and β = 108.36° (Smolentsev and Naumov, Acta Crystallographica C, 2005; COD 2014930). The relaxed volume is 4.1% smaller. In the measured cell, the relaxed fractional coordinates put every atom but H within 0.08 Å of its measured place, and every H within 0.24 Å. A measured place of H is often rough, above all where it was found with X-rays, which hardly see H and put it too near the atom that it is bonded to.", "Measured: volume 11.38 Å³/atom (150 K, diffraction)."], "notes_on_the_results": {"notes": ["DFT reaches this structure both by itself and after a learned potential has taken the relaxation's first steps. No distortion of lower symmetry was looked for, except any that an order of spins or orbitals brings, so the crystal may be unstable against one.", "Through its 10 O, Ba shares edges with 4 Ba. That count leaves out Cl.", "The strongest bonds, judged by their lengths, form layers and separate H₂O groups, and the shortest contact between those is H–O at 1.70 Å. Between atoms other than H it is O–O at 2.66 Å.", "The relaxed crystal is itself among the listed phases, one from the Materials Project, and the Materials Project or the COD lists a sample in its space group.", "No moments survive from a start with parallel spins.", "The band gap is direct, at the zone-boundary point k = (1, 0, 0). Here k is in the reciprocal axes of the conventional cell."]}, "run_times": {"relaxation_and_ground_state": ["The learned potential PET-MAD, first guess at the structure, which DFT may not use (70 atoms): 22 s on 4 vCPUs (Intel Xeon).", "r²SCAN+rVV10 single point, 2 runs (70 atoms, 12 k-points, spin-polarised): 23 to 29 s each on 16 vCPUs (Intel Xeon).", "r²SCAN+rVV10 relaxation, 3 runs (70 atoms): from 22 s (9 k-points, 9 steps) to 38 s (12 k-points, 8 steps) on 16 vCPUs (Intel Xeon), summing to 83 s.", "r²SCAN+rVV10 single point with band energies, 2 runs (70 atoms, 12 k-points): 27 s (bands at 21 k-points) and 38 s (bands at 58 k-points) on 16 vCPUs (Intel Xeon).", "Together these used 55 vCPU-minutes."]}}